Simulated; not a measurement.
{"step": "cyclo[C(CH2CH3)(O)CHCHCHCH]* → (EtCp)* + O*", "abbreviations": {"EtCp": "ethylcyclopentadienyl, C7H9"}, "face": "Ru(0001)", "about": "Part of a network of reactions for the thermal atomic layer deposition of Ru on itself. The slab was cut from the crystal at rev-vdW-DF2's lattice (a = 2.711, c = 4.276 Å), and is 6.4 Å thick, with its lowest 50% of atoms held. In rev-vdW-DF2's tests of this slab with Cl, CO and an adatom, a finer k-mesh than the energies' moved an energy of adsorption by up to 0.01 eV (0.5%), a wider cell (where the site was the same) by 0.01 eV (0.6%), and more held layers by 0.07 eV (3.3%), where the percentages are of those energies' mean size.", "method": "Plane-wave PAW DFT in our DFT code. rev-vdW-DF2 made the structures and vibrations, from starts that learned potentials proposed, and r²SCAN+rVV10, optB88-vdW and RPBE are single points on those structures. optB88-vdW is close kin to rev-vdW-DF2, so their agreement shows little, and RPBE has no dispersion, so it binds large fragments too weakly. A star marks what is adsorbed. Each fragment is alone in its cell on a clean face, where a film that grows is crowded and rough. Energies are electronic, with no zero-point energy unless they say so. The slab is Ru64, with its lowest 32 atoms held, in a cell of 1.02 nm² by 25 Å, with a dipole correction. Its k-mesh is 2×2 shifted for structures and 3×3 shifted for energies, which are extrapolated from a Gaussian smearing of 0.2 eV. Each energy had a search for lower electronic states. rev-vdW-DF2's also tested for a magnet, and the other methods have spin only where it found one. Wavenumbers are with the slab held still, so by the reduced mass the stretch of a bond to one of its atoms is too low, by up to about half where that atom is much the lighter. Reactants and products are each at their lowest found, and apart, from runs that aren't among those timed here. Atoms count as bonded within 1.22 times the sum of their covalent radii plus 0.1 Å, and hollows of different stacking aren't told apart.", "search": "The learned potential PET-MAD began 18 scans and 40 guesses with the bonds half made, and refined the lowest, which it also tried at 24 other places. Another learned potential climbed from 32 copies of the lowest tops. DFT tried 4 of the lowest paths, and a lower one may exist. Moves between sites and conformers are taken to be faster than the step. One calculator jumped between all these structures, which is the likely cause of any warning on its trajectory's energy.", "known_errors": ["Against 15 barriers of small molecules on Ru, Rh, Ir and NiAl, derived from measurements (three are those of functionals that match molecular beams, one of them RPBE), the mean absolute error was 0.41 eV (46% of the mean size) in rev-vdW-DF2, 0.50 (55%) in r²SCAN+rVV10, 0.35 (39%) in optB88-vdW and 0.16 (18%) in RPBE. On average rev-vdW-DF2 put the 7 from the gas 0.56 eV (77%) too low, the 5 splittings on the surface 0.29 eV (31%) too low and the 3 recombinations 0.28 eV (22%) too high. In rev-vdW-DF2, 29 differences between them of over 0.2 eV (0.87 on average) were 58% off, and 86% had the right sign. So rev-vdW-DF2 missed our pass mark (0.2 eV and 25%, with differences under 50% off and 85% right in sign). RPBE met it. Trends between faces are barely tested. No measured case had a halogen, a precursor or a large ligand, or was on Mo or a silicide.", "A random 162 steps were searched again on PET-MAD alone, about three times as hard and from another seed. In rev-vdW-DF2 its top was over 0.1 eV lower (about 14% of a typical barrier) in 24, and that much higher in 11. Only 10 of the lower ones were converged saddles that lead to the products, and those were at most 0.5 eV lower.", "As a test of the program alone, VASP made r²SCAN+rVV10 single points on the same structures for 1099 steps of smaller fragments without spin. Its barriers differed from our DFT code's by a mean 0.004 eV (0.6% of their mean size), and by at most 0.03."], "outcome": "The top is a saddle that was converged on DFT's forces, with a negative curvature along its mode. DFT relaxations from its two sides gave the structures before and after it. Those could stop at 0.05 eV/Å, so either may be a shelf and no true minimum.", "top_above_the_reactants_eV": {"rev-vdW-DF2": 0.12, "r²SCAN+rVV10": 0.13, "optB88-vdW": 0.11, "RPBE": 0.2, "range": "0.09 eV, 64% of their mean size (0.02 eV without RPBE)"}, "reaction_energy_eV": {"rev-vdW-DF2": -1.48, "r²SCAN+rVV10": -1.65, "optB88-vdW": -1.44, "RPBE": -1.22, "range": "0.43 eV, 30% of their mean size (0.21 eV without RPBE)", "signs": "agree"}, "rates": {"about": "By transition-state theory, at kT/h over the highest in free energy of the top and the two sides, with no tunnelling, diffusion or count of equivalent paths. Where two fragments meet, a constant is per site, and is to be multiplied by both coverages. The adsorbate's atoms vibrate harmonically on a rigid slab, with imaginary modes and those under 50 cm⁻¹ raised to that, which understates the entropy of what is loosely bound.", "°C": [200, 300, 400], "forward": {"rev-vdW-DF2_zero_point_change_to_the_top_eV": -0.04, "rev-vdW-DF2_prefactor_over_the_top_at_300_°C_per_s": "6.9e+12", "log10_rate_constant_per_s": {"rev-vdW-DF2": [11.9, 12.1, 12.3], "r²SCAN+rVV10": [11.8, 12.0, 12.2], "optB88-vdW": [12.1, 12.2, 12.4], "RPBE": [11.1, 11.5, 11.7], "range": [1.0, 0.7, 0.7], "range_without_RPBE": [0.3, 0.2, 0.2]}}, "backward": {"rev-vdW-DF2_zero_point_change_to_the_top_eV": 0.02, "rev-vdW-DF2_prefactor_over_the_top_at_300_°C_per_s": "3.6e+12", "log10_rate_constant_per_s": {"rev-vdW-DF2": [-4.7, -1.7, 0.4], "r²SCAN+rVV10": [-6.7, -3.3, -0.9], "optB88-vdW": [-4.2, -1.3, 0.8], "RPBE": [-2.8, -0.1, 1.8], "range": [3.9, 3.2, 2.7], "range_without_RPBE": [2.5, 2.0, 1.7]}}}, "in_rev-vdW-DF2": {"apart": {"cyclo[C(CH2CH3)(O)CHCHCHCH]*": "O to 2 Ru; C to 1 Ru (×4)", "(EtCp)*": "H to 1 Ru; C to 1 Ru (×4)", "O*": "O to 3 Ru"}, "along_the_path": {"before": {"eV_against_the_top_on_the_structures_mesh": -0.15, "parting_C8–O9_Å": 1.49, "bonded": "O to 2 Ru; C to 1 Ru (×4)"}, "top": {"eV_against_the_top_on_the_structures_mesh": 0.0, "parting_C8–O9_Å": 1.8, "bonded": "O to 3 Ru; C to 1 Ru (×4)"}, "after": {"eV_against_the_top_on_the_structures_mesh": -1.2, "parting_C8–O9_Å": 3.01, "bonded": "C to 1 Ru (×5); O to 3 Ru"}}, "at_the_top": {"bonds_to_the_slab_Å": {"O9–Ru(s)": [2.01, 2.1, 2.16], "C10–Ru(s)": [2.21], "C12–Ru(s)": [2.33], "C14–Ru(s)": [2.14], "C16–Ru(s)": [2.21]}, "own_bonds_Å": {"C1–C5": 1.53, "C5–C8": 1.5, "C8–C10": 1.49, "C10–C12": 1.45, "C12–C14": 1.47, "C8–C16": 1.49, "C14–C16": 1.49}, "bader_charge_e": -0.94, "bader_charges_e": {"C1": 0.03, "C5": 0.07, "C8": 0.16, "O9": -0.87, "C10": -0.13, "C12": -0.13, "C14": -0.13, "C16": -0.14}, "work_function_eV": {"clean": 5.3, "with_it": 4.2}, "d_band_centre_of_the_bonded_atoms_when_clean_eV": -1.46, "largest_move_of_a_slab_atom_Å": 0.15, "wavenumbers_cm-1": "383i 74 77 108 121 176 222 268 282 342 363 398 443 471 561 580 652 726 763 767 780 808 883 891 932 949 958 1026 1033 1038 1101 1169 1219 1238 1257 1286 1320 1336 1364 1405 1446 1449 2898 2951 2959 3015 3017 3021 3025 3034 3085", "structure_Å": "C1 0.00 0.00 4.01; H2 0.21 0.52 4.96; H3 0.44 0.58 3.19; H4 0.51 -0.97 4.05; C5 -1.51 -0.16 3.82; H6 -1.94 -0.73 4.67; H7 -2.01 0.83 3.83; C8 -1.93 -0.88 2.58; O9 -1.30 0.29 1.36; C10 -1.38 -2.23 2.26; H11 -0.45 -2.56 2.72; C12 -2.51 -3.13 2.11; H13 -2.47 -4.18 2.42; C14 -3.76 -2.37 2.09; H15 -4.63 -2.74 2.65; C16 -3.37 -0.94 2.19; H17 -4.05 -0.23 2.67; Ru(s) 0.01 -0.40 0.01; Ru(s) -1.40 2.00 0.05; Ru(s) -2.85 -0.37 0.11; Ru(s) -1.39 -2.72 0.10; Ru(s) -4.14 -2.71 0.01"}}, "run_times": ["a search for a fragment's poses with the learned potential PET-MAD (81 atoms): 615 s on 16 vCPUs (AMD EPYC).", "a search for a step's saddles with the learned potential PET-MAD (81 atoms): 930 s on 16 vCPUs (AMD EPYC).", "rev-vdW-DF2 search for a saddle and its ends in our DFT code, with the learned potential PET-MAD choosing the steps, 2 runs (81 atoms): 458 to 698 s each on 16 vCPUs (AMD EPYC).", "rev-vdW-DF2 relaxation of a slab in our DFT code (64 atoms): 29 s on 16 vCPUs (AMD EPYC).", "rev-vdW-DF2 single point on a slab in our DFT code, with a search for lower electronic states, 3 runs (64 to 81 atoms): 18 to 330 s each on 16 vCPUs (AMD EPYC).", "r²SCAN+rVV10 single point on a slab in our DFT code, with a search for lower electronic states, 2 runs (64 to 81 atoms): 115 to 154 s each on 16 vCPUs (AMD EPYC).", "optB88-vdW single point on a slab in our DFT code, with a search for lower electronic states, 2 runs (64 to 81 atoms): 35 to 50 s each on 16 vCPUs (AMD EPYC).", "RPBE single point on a slab in our DFT code, with a search for lower electronic states, 2 runs (64 to 81 atoms): 31 to 63 s each on 16 vCPUs (AMD EPYC).", "searches for saddles and their ends with a learned potential, and not DFT (81 atoms): 25 s on one shared H100.", "rev-vdW-DF2 force constants of an adsorbate by finite differences in our DFT code, 3 runs (81 atoms): 500 to 542 s each on 16 vCPUs (AMD EPYC)."]}